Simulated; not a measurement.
{"guest": "In", "face": "CoSi₂(111)", "about": "In in place of Si, from the face inwards. That bears on whether it gathers at the face of a growing film of CoSi2, or is buried in it. The face was cut from the crystal with a = 5.35 Å, with Si outermost. ", "method": "Plane-wave PAW DFT in VASP 6.6.1, with its usual datasets at 450 eV. rev-vdW-DF2 made the structures, from the proposals of the learned potential PET-MAD. RPBE, BEEF-vdW and r²SCAN+rVV10 are single points on those, with all lengths scaled to each one's own lattice. The face is an ideal one, in a small cell with no other defect, and energies are electronic unless they say otherwise. The slab is Co16Si32, 10.7 Å thick with its lowest 12 atoms held, in a cell of 0.50 nm² by 24.3 Å. Its k-mesh is 3×3 for structures and 5×5 for energies, which are extrapolated from a Gaussian smearing of 0.2 eV, and have a dipole correction. The slab's runs have no spin, and each state was tested for a magnet from one start in rev-vdW-DF2. Against rev-vdW-DF2's, lengths are +0.7% in RPBE, +0.2% in BEEF-vdW, -0.7% in r²SCAN+rVV10. The guest is counted from InH3 less 3/2 H2, in the gas, and the atom that it replaces from solid Si, which needn't be in equilibrium with this compound.", "search": "One Si atom was replaced in each of 4 of its planes. At each site, PET-MAD relaxed 32 starts up to 1.5 Å off the site, and DFT the lowest one or two that stayed within 2.4 Å of it and left the other atoms on theirs. Any structure in which whole planes of the film had slid was set aside, even if lower, since these values are for the unfaulted film. The guest may be lower between the atoms, on top of the face, or where a neighbour has filled the site, none of which is sought here, and nor is any barrier.", "known_errors": ["Our check against measurements, mostly quoted ones, had only lone atoms in pure metals, with no halogen and only two on a lattice site. It added the interstitials' zero-point energies. For the deepest H's energy against the enthalpy of solution in the bulk, in 14 cases (H), rev-vdW-DF2 was off by a mean 0.11 eV (24% of their mean size), and by 21% in the changes between them, which met our mark. The first figure is 42% in RPBE, 52% in BEEF-vdW and 23% in r²SCAN+rVV10. For the face's state against the deepest, beside the enthalpy of segregation, in 15 cases (C, S, Si and H), rev-vdW-DF2 was off by a mean 0.29 eV (23% of their mean size), and by 56% in the changes between them, which missed our mark. The first figure is 25% in RPBE, 25% in BEEF-vdW and 30% in r²SCAN+rVV10. Those on a lattice site were off by 0.70 eV (50%) and 0.75 eV (79%), against measurements that we had marked beforehand as weak.", "In random samples, the differences between a case's states and tops moved by a mean 0.01 eV (1% of their mean size) and at most 0.10 eV, in 174 cases, with two more k-points each way in rev-vdW-DF2. Lone atoms' formation energies then moved by a mean 0.01 eV (1% of their mean size) and at most 0.14 eV, in 171 cases. The Bader charges' grid wasn't tested.", "Our DFT code, a second code with its own datasets, differed on the energies between states and tops by a mean 0.02 eV (1% of their mean size) and at most 0.14 eV, in 122 cases, and in r²SCAN+rVV10 by a mean 0.02 eV (1% of their mean size) and at most 0.15 eV, in 122 cases. It didn't repeat the formation energies.", "On lattice sites, a larger slab moved those differences in rev-vdW-DF2 by a mean 0.11 eV (13% of their mean size) and at most 0.53 eV, in 18 cases, and the formation energies by a mean 0.09 eV (5% of their mean size) and at most 0.59 eV, in 20 cases.", "Between the atoms, a larger slab moved those differences in rev-vdW-DF2 by a mean 0.08 eV (4% of their mean size) and at most 0.37 eV, in 9 cases, and the formation energies by a mean 0.05 eV (4% of their mean size) and at most 0.20 eV, in 9 cases.", "With three times the starts, on the same potential, 1 of 119 states and 1 of 15 tops were new or over 0.05 eV lower."], "sites": [{"site_under_the_outermost_atoms_Å": 0.0, "the_guest_lies": "in the site", "formation_energy_eV": {"rev-vdW-DF2": -1.78, "RPBE": -1.36, "BEEF-vdW": -1.76, "r²SCAN+rVV10": -1.65, "range": "0.42 eV, 26% of their mean size", "signs": "agree"}, "energy_over_that_at_6.1_Å_eV": {"rev-vdW-DF2": -1.64, "RPBE": -1.7, "BEEF-vdW": -1.83, "r²SCAN+rVV10": -1.73, "range": "0.19 eV, 11% of their mean size", "signs": "agree"}, "in_rev-vdW-DF2": {"move_off_the_site_Å": 0.8, "height_over_the_clean_face's_outermost_atoms_Å": 0.8, "nearest_neighbours_Å": {"Co": [2.64, 2.64, 2.64], "Si": [3.15, 3.15, 3.16]}, "bader_charge_e": 0.41, "largest_move_of_a_film_atom_Å": 0.05, "it_and_its_neighbours_Å": "In 0.00 0.00 0.80; Co 1.90 1.10 -0.67; Co 0.00 -2.19 -0.67; Co -1.90 1.10 -0.67; Si 1.89 -1.09 -1.48; Si 0.00 2.18 -1.48; Si -1.89 -1.09 -1.48"}}, {"site_under_the_outermost_atoms_Å": 1.5, "the_guest_lies": "in the site", "formation_energy_eV": {"rev-vdW-DF2": 0.01, "RPBE": 0.55, "BEEF-vdW": 0.24, "r²SCAN+rVV10": 0.27, "range": "0.54 eV, 202% of their mean size", "signs": "too near zero to tell"}, "energy_over_that_at_6.1_Å_eV": {"rev-vdW-DF2": 0.15, "RPBE": 0.21, "BEEF-vdW": 0.17, "r²SCAN+rVV10": 0.18, "range": "0.06 eV, 34% of their mean size", "signs": "agree"}, "in_rev-vdW-DF2": {"move_off_the_site_Å": 0.05, "height_over_the_clean_face's_outermost_atoms_Å": -1.41, "nearest_neighbours_Å": {"Co": [2.46, 2.46, 2.46, 2.49], "Si": [2.73, 2.73, 2.73, 2.74, 2.74, 2.74]}, "bader_charge_e": 0.47, "largest_move_of_a_film_atom_Å": 0.27, "it_and_its_neighbours_Å": "In 0.00 0.00 -1.41; Co 1.99 -1.15 -0.53; Co 0.00 2.30 -0.53; Co -1.99 -1.15 -0.53; Co 0.00 0.00 -3.90; Si 0.00 2.24 -2.97; Si -1.94 -1.12 -2.97; Si 1.94 -1.12 -2.97; Si 1.96 1.13 0.13; Si -1.95 1.13 0.13; Si 0.00 -2.26 0.13"}}, {"site_under_the_outermost_atoms_Å": 4.5, "the_guest_lies": "in the site", "formation_energy_eV": {"rev-vdW-DF2": -0.15, "RPBE": 0.34, "BEEF-vdW": 0.06, "r²SCAN+rVV10": 0.09, "range": "0.49 eV, 306% of their mean size", "signs": "differ"}, "energy_over_that_at_6.1_Å_eV": {"rev-vdW-DF2": -0.01, "RPBE": 0.0, "BEEF-vdW": -0.01, "r²SCAN+rVV10": 0.0, "range": "0.01 eV, of values near zero", "signs": "too near zero to tell"}, "in_rev-vdW-DF2": {"move_off_the_site_Å": 0.08, "height_over_the_clean_face's_outermost_atoms_Å": -4.46, "nearest_neighbours_Å": {"Co": [2.47, 2.47, 2.47, 2.47], "Si": [2.75, 2.75, 2.75, 2.75, 2.75, 2.75]}, "bader_charge_e": 0.48, "largest_move_of_a_film_atom_Å": 0.26, "it_and_its_neighbours_Å": "In 0.00 0.00 -4.46; Co 0.00 2.33 -3.63; Co 2.01 -1.16 -3.63; Co -2.01 -1.16 -3.63; Co 0.00 0.00 -6.93; Si 1.94 1.12 -2.86; Si -1.94 1.12 -2.86; Si 0.00 -2.23 -2.86; Si 1.93 -1.11 -6.08; Si 0.00 2.23 -6.08; Si -1.93 -1.11 -6.08"}}, {"site_under_the_outermost_atoms_Å": 6.1, "the_guest_lies": "in the site", "formation_energy_eV": {"rev-vdW-DF2": -0.14, "RPBE": 0.34, "BEEF-vdW": 0.07, "r²SCAN+rVV10": 0.08, "range": "0.48 eV, 305% of their mean size", "signs": "differ"}, "in_rev-vdW-DF2": {"move_off_the_site_Å": 0.08, "height_over_the_clean_face's_outermost_atoms_Å": -6.01, "nearest_neighbours_Å": {"Co": [2.45, 2.45, 2.45, 2.47], "Si": [2.74, 2.74, 2.74, 2.77, 2.77, 2.77]}, "bader_charge_e": 0.48, "largest_move_of_a_film_atom_Å": 0.24, "it_and_its_neighbours_Å": "In 0.00 0.00 -6.01; Co 1.99 1.15 -6.85; Co 0.00 -2.30 -6.85; Co -1.99 1.15 -6.85; Co 0.00 0.00 -3.54; Si 1.93 1.11 -4.42; Si -1.93 1.11 -4.42; Si 0.00 -2.23 -4.42; Si 0.00 2.23 -7.65; Si 1.93 -1.12 -7.65; Si -1.93 -1.12 -7.65"}}], "doubts": ["Some of these results are doubtful; see the notes after them."], "notes_on_the_results": {"doubts": ["The state at 1.5 Å isn't the lowest that was found. A structure with the guest over 2.4 Å from the site lies 0.64 eV lower, in rev-vdW-DF2 on the structures' mesh, and such structures weren't sought for themselves."]}, "run_times": ["rev-vdW-DF2 single points on a crystal at several volumes in VASP, 2 runs (2 to 3 atoms): 390 to 395 s each on 16 vCPUs (AMD EPYC).", "RPBE single points on a crystal at several volumes in VASP, 2 runs (2 to 3 atoms): 23 to 37 s each on 16 vCPUs (AMD EPYC).", "BEEF-vdW single points on a crystal at several volumes in VASP, 2 runs (2 to 3 atoms): 395 to 445 s each on 16 vCPUs (AMD EPYC).", "r²SCAN+rVV10 single points on a crystal at several volumes in VASP, 2 runs (2 to 3 atoms): 148 to 367 s each on 16 vCPUs (AMD EPYC).", "a search with the learned potential PET-MAD, 5 runs (48 atoms): 45 to 72 s each on 16 vCPUs (AMD EPYC).", "rev-vdW-DF2 relaxation of a slab in VASP, with the learned potential PET-MAD choosing the steps, 7 runs (48 atoms): 264 to 455 s each on 16 vCPUs (AMD EPYC, Intel Xeon).", "rev-vdW-DF2 single point on a slab in VASP, with Bader's charges by critic2, 5 runs (48 atoms): 289 to 617 s each on 16 vCPUs (AMD EPYC, Intel Xeon).", "RPBE, BEEF-vdW and r²SCAN+rVV10 single points on a slab in VASP, 5 runs (48 atoms): 1,454 to 2,355 s each on 16 vCPUs (AMD EPYC, Intel Xeon).", "rev-vdW-DF2 test for spin in VASP, 5 runs (48 atoms): 463 to 725 s each on 16 vCPUs (AMD EPYC, Intel Xeon).", "rev-vdW-DF2 relaxation of a molecule, and its single points in four functionals, in VASP, 2 runs (2 to 4 atoms): 132 to 344 s each on 16 vCPUs (AMD EPYC)."]}